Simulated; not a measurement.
{"material": "Fm-3m Ag(111) on Fd-3m LuIr₂(111)", "family": "joints between two conductors", "design": {"substrate": "LuIr2", "film": "Ag", "fit": 1}, "method": "One abrupt interface between two stoichiometric slabs in vacuum, at 0 K, with the film strained to the substrate. Indices are on the axes of each space group's standard setting. Each crystal was relaxed beforehand in r²SCAN+rVV10 in VASP. The learned potential PET-MAD ranked its faces and endings, and with D3 chose the arrangement, and but for magnetic metals and some other magnets set the film's thinning and inner displacements and each slab's far face, which DFT holds as they are. r²SCAN+rVV10 in our DFT code (PAW, 480 eV, dipole correction) relaxed up to 6 Å on each side of the interface, and the same atoms of each slab alone, for up to three pairs of endings. The values are those of the pair with the highest work of separation less the cost of its two cuts, which is the potential's less what the bare slabs gain in DFT.", "check_against_measurements": {"summary": "The works were compared with published values for 30 pairs. The 6 pairs of solid elements, whose values rest on estimated surface energies, were 0.27 J/m² off (root mean square), but the 24 of a metal on a carbide, nitride or boride, mostly measured as liquid drops and then raised by 28% (the median by which the solid metals' calculated surface energies exceed their liquids' measured surface tensions), were 1.3 J/m² too high on average, and their differences hardly beat predicting none (1.15 against 1.26 J/m²). The work functions of 41 faces, nearly all of elements, were 0.31 eV off, and 0.11 eV too low on average. Works between other compounds, and the distance, are unchecked. About a fifth of the library was added after this comparison: most of its magnets, ordered alloys and semimetals, every crystal of over 24 atoms, and those with Pr, Nd or a noble gas.", "properties": {"work of separation": {"bar": "missed, with an error in a change of 1.18 J/m², against a bar of 0.45 and 1.44 for predicting no change", "least_change_taken_as_resolved": "1.45 J/m²"}, "contact potential": {"bar": "missed, with an error in a change of 0.41 eV, against a bar of 0.30 and 0.82 for predicting no change", "least_change_taken_as_resolved": "0.45 eV"}}}, "warnings": ["The 4f electrons of Lu are held in the core, as for a trivalent atom, by pslibrary's PAW files with an added f projector that was set by agreement with VASP.", "Nothing tests how far the two crystals would react in time, or whether this interface could be grown. Other faces, endings or oxygen contents can give very different values."], "caution": "Some of these results are doubtful; see the notes after them.", "substrate": {"formula": "LuIr2", "space_group": "Fd-3m", "lattice_lengths_A": [7.431, 7.431, 7.431], "face": "(111)", "cells_in_the_ending": 1, "outer_planes_before_relaxing": "Lu, Ir at 0.5 Å, Lu at 1.1 Å, Ir₃ at 2.7 Å", "on_the_relaxed_bare_face": "each element's outermost atom lies at a depth of 0.0 Å for Lu and 0.4 Å for Ir", "bare_work_function_eV": 4.04}, "film": {"formula": "Ag", "space_group": "Fm-3m", "lattice_lengths_A": [4.083, 4.083, 4.083], "face": "(111)", "cells_in_the_ending": 1, "outer_planes_before_relaxing": "Ag, Ag at 2.4 Å", "note": "The lattice lengths are the unstrained crystal's, and the bare levels the strained film's.", "bare_work_function_eV": 4.49}, "fit": "13 cells of Ag(111) on 4 of LuIr₂(111), with [4-1-3] along [10-1], in 95.6 Å² and 137 atoms; the film is strained by +1.0% and +1.0% in the plane and −0.5% along its normal", "values": {"work_of_separation_J_per_m2": 2.7, "shortest_distance_across_A": 2.68, "contact_potential_eV": 0.44}, "standard_errors": {"work_of_separation_J_per_m2": 0.04, "contact_potential_eV": 0.73, "shortest_distance_across_A": 0.01}, "definitions": {"work_of_separation_J_per_m2": "The energy to part the interface into two relaxed slabs, with the film still strained.", "shortest_distance_across_A": "The shortest distance between an atom of the substrate and one of the film.", "contact_potential_eV": "The film's work function less the substrate's, on the bare faces that join.", "standard_errors": "Rough allowances for tied endings, a field in a slab, charge in r²SCAN's bands or a semimetal's gap on the k-mesh. They aren't statistical, and leave out the method's own error."}, "search": ["the learned potential PET-MAD, with D3's dispersion, relaxed 48 placings of 3 pairs of endings, and has a work of separation of 2.79 J/m² for this one", "LuIr₂ ends, before relaxing and in one cell of its face, in Lu, Ir at 0.5 Å, Lu at 1.1 Å, Ir₃ at 2.7 Å"], "other_endings": ["in the same DFT with LuIr₂ ending in Ir₃, Lu at 1.6 Å, Ir at 2.1 Å, Lu at 2.7 Å, which ranks 0.06 J/m² behind: contact potential −1.02 eV and work of separation 2.62 J/m², with a bare work function of 5.51 eV for LuIr₂ and Ag–Ir nearest across (its joined cell's furthest atom, of Ag, moved 0.57 Å)", "in the same DFT with LuIr₂ ending in Lu, Ir₃ at 1.6 Å, which ranks 1.03 J/m² behind: contact potential +2.00 eV and work of separation 1.71 J/m², with a bare work function of 2.48 eV for LuIr₂ and Ag–Lu nearest across (its joined cell's furthest atom, of Ag, moved 0.99 Å)", "another pair of endings ties with the first, in this ranking or in the potential's alone, so its values could have come first"], "bonding": "shortest distance across 2.68 Å (Ag–Lu, the film's atom first); contacts within 1.17 times their covalent radii and 0.7 Å of both atoms' shortest: Ag–Lu 17.8 per nm² at 2.68–3.50 Å, Ag–Ir 12.5 per nm² at 2.69–3.08 Å", "structure": {"cell_A": [[10.508, 0.0, 0.0], [-5.254, 9.101, 0.0], [0.0, 0.0, 35.84]], "symbols": "Ir Ir Ir Lu Ir Lu Ir Ir Ir Lu Ir Lu Ir Ir Ir Lu Ir Lu Ir Ir Ir Lu Ir Lu Ir Ir Ir Lu Ir Lu Ir Ir Ir Lu Ir Lu Ir Ir Ir Lu Ir Lu Ir Ir Ir Lu Ir Lu Ir Ir Ir Lu Ir Lu Ir Ir Ir Lu Ir Lu Ir Ir Ir Lu Ir Lu Ir Ir Ir Lu Ir Lu Ag Ag Ag Ag Ag Ag Ag Ag Ag Ag Ag Ag Ag Ag Ag Ag Ag Ag Ag Ag Ag Ag Ag Ag Ag Ag Ag Ag Ag Ag Ag Ag Ag Ag Ag Ag Ag Ag Ag Ag Ag Ag Ag Ag Ag Ag Ag Ag Ag Ag Ag Ag Ag Ag Ag Ag Ag Ag Ag Ag Ag Ag Ag Ag Ag", "substrate_atoms": 72, "positions_from_the_learned_potential_A": [[3.97, 0.74, 6.66], [1.3, 0.74, 6.67], [2.63, 3.05, 6.66], [0.0, 3.03, 7.91], [2.63, 1.52, 8.75], [-5.25, 9.1, 9.21], [1.31, 2.28, 10.85], [-1.3, 2.28, 10.84], [-2.62, 9.09, 10.84], [0.0, 0.0, 12.45], [-0.03, 3.02, 13.01], [2.62, 1.52, 13.45], [-1.34, 3.81, 15.17], [1.31, 3.81, 15.08], [-0.0, 1.5, 15.15], [2.62, 1.52, 16.6], [0.0, 0.01, 17.46], [-0.03, 3.02, 17.55], [1.34, 5.29, 6.66], [-1.33, 5.29, 6.67], [0.0, 7.6, 6.66], [-2.62, 7.58, 7.91], [0.01, 6.07, 8.75], [-2.62, 4.55, 9.21], [-1.32, 6.83, 10.85], [-3.92, 6.83, 10.84], [0.01, 4.54, 10.84], [-2.63, 4.55, 12.45], [-2.63, 7.62, 13.01], [-0.0, 6.07, 13.47], [-3.96, 8.36, 15.15], [-1.29, 8.37, 15.17], [-2.61, 6.07, 15.08], [-0.0, 6.07, 16.67], [-2.67, 4.71, 17.4], [-2.63, 7.62, 17.54], [9.22, 0.74, 6.66], [6.55, 0.74, 6.67], [7.89, 3.05, 6.66], [5.26, 3.03, 7.91], [7.89, 1.52, 8.75], [0.0, 9.1, 9.21], [6.57, 2.28, 10.85], [3.96, 2.28, 10.84], [2.63, 9.09, 10.84], [5.25, -0.0, 12.45], [5.25, 3.04, 13.03], [7.88, 1.51, 13.45], [3.91, 3.78, 15.18], [6.57, 3.83, 15.17], [5.28, 1.5, 15.17], [7.89, 1.51, 16.59], [0.15, 9.05, 17.39], [5.25, 3.03, 17.57], [6.6, 5.29, 6.66], [3.92, 5.29, 6.67], [5.26, 7.6, 6.66], [2.63, 7.58, 7.91], [5.26, 6.07, 8.75], [2.63, 4.55, 9.21], [3.94, 6.83, 10.85], [1.33, 6.83, 10.84], [5.26, 4.54, 10.84], [2.63, 4.55, 12.45], [2.66, 7.57, 13.01], [5.26, 6.06, 13.45], [1.3, 8.33, 15.08], [3.96, 8.35, 15.15], [2.64, 6.04, 15.17], [5.25, 6.07, 16.6], [2.5, 4.44, 17.4], [2.65, 7.57, 17.54], [4.46, 6.32, 29.18], [4.06, 7.95, 26.84], [2.84, 6.78, 24.51], [4.51, 6.29, 22.16], [4.25, 7.87, 19.86], [1.63, 5.62, 29.18], [1.23, 7.25, 26.84], [0.01, 6.08, 24.51], [1.65, 5.68, 22.16], [1.0, 7.35, 19.81], [3.65, 3.52, 29.18], [3.25, 5.15, 26.84], [2.03, 3.98, 24.51], [3.54, 3.56, 22.23], [3.4, 5.24, 19.8], [-1.2, 4.92, 29.18], [-1.6, 6.55, 26.84], [-2.82, 5.38, 24.51], [-1.15, 4.87, 22.16], [-1.58, 6.32, 19.8], [0.82, 2.82, 29.18], [0.42, 4.45, 26.84], [-0.8, 3.28, 24.51], [0.8, 2.81, 22.07], [0.61, 4.59, 19.79], [2.84, 0.72, 29.18], [2.44, 2.35, 26.84], [1.23, 1.18, 24.51], [2.84, 0.77, 22.17], [2.47, 2.48, 19.53], [6.48, 4.22, 29.18], [6.08, 5.85, 26.84], [4.86, 4.68, 24.51], [6.57, 4.29, 22.23], [6.17, 5.75, 19.54], [8.5, 2.12, 29.18], [8.1, 3.75, 26.84], [6.88, 2.58, 24.51], [8.45, 2.09, 22.17], [8.11, 3.57, 19.81], [0.01, 0.02, 29.18], [-0.39, 1.65, 26.84], [8.9, 0.48, 24.51], [0.01, 0.01, 22.24], [-0.55, 1.51, 19.88], [-3.22, 7.02, 29.18], [-3.62, 8.65, 26.84], [5.67, 7.48, 24.51], [-3.22, 7.04, 22.07], [-3.66, 8.85, 19.87], [5.67, 1.42, 29.18], [5.27, 3.05, 26.84], [4.05, 1.88, 24.51], [5.7, 1.3, 22.23], [5.27, 3.05, 20.26], [2.44, 8.42, 29.18], [7.29, 0.95, 26.84], [0.82, 8.88, 24.51], [2.46, 8.4, 22.06], [7.16, 0.91, 19.51], [-0.39, 7.72, 29.18], [4.46, 0.25, 26.84], [-2.01, 8.18, 24.51], [-0.45, 7.7, 22.16], [4.3, 0.34, 19.81]], "relaxed_positions_A": [[3.97, 0.74, 6.66], [1.3, 0.74, 6.67], [2.63, 3.05, 6.66], [0.0, 3.03, 7.91], [2.63, 1.52, 8.75], [-5.25, 9.1, 9.21], [1.31, 2.28, 10.85], [-1.3, 2.28, 10.84], [-2.62, 9.09, 10.84], [0.0, 0.0, 12.45], [-0.04, 3.01, 13.03], [2.63, 1.52, 13.43], [-1.34, 3.8, 15.19], [1.32, 3.8, 15.1], [-0.02, 1.49, 15.17], [2.62, 1.53, 16.6], [-0.0, 0.0, 17.45], [-0.03, 3.01, 17.57], [1.34, 5.29, 6.66], [-1.33, 5.29, 6.67], [0.0, 7.6, 6.66], [-2.62, 7.58, 7.91], [0.01, 6.07, 8.75], [-2.62, 4.55, 9.21], [-1.32, 6.83, 10.85], [-3.92, 6.83, 10.84], [0.01, 4.54, 10.84], [-2.63, 4.55, 12.45], [-2.64, 7.63, 13.03], [0.0, 6.06, 13.45], [-3.94, 8.37, 15.17], [-1.28, 8.36, 15.19], [-2.61, 6.06, 15.09], [0.0, 6.07, 16.68], [-2.64, 4.7, 17.39], [-2.63, 7.62, 17.57], [9.22, 0.74, 6.66], [6.55, 0.74, 6.67], [7.89, 3.05, 6.66], [5.26, 3.03, 7.91], [7.89, 1.52, 8.75], [0.0, 9.1, 9.21], [6.57, 2.28, 10.85], [3.96, 2.28, 10.84], [2.63, 9.09, 10.84], [5.25, 0.0, 12.45], [5.26, 3.04, 13.05], [7.88, 1.52, 13.43], [3.92, 3.78, 15.2], [6.58, 3.83, 15.19], [5.28, 1.5, 15.2], [7.88, 1.5, 16.59], [0.15, 9.05, 17.39], [5.26, 3.04, 17.61], [6.6, 5.29, 6.66], [3.92, 5.29, 6.67], [5.26, 7.6, 6.66], [2.63, 7.58, 7.91], [5.26, 6.07, 8.75], [2.63, 4.55, 9.21], [3.94, 6.83, 10.85], [1.33, 6.83, 10.84], [5.26, 4.54, 10.84], [2.63, 4.55, 12.45], [2.67, 7.57, 13.03], [5.26, 6.06, 13.43], [1.31, 8.33, 15.1], [3.97, 8.34, 15.15], [2.63, 6.03, 15.19], [5.27, 6.08, 16.59], [2.51, 4.46, 17.39], [2.66, 7.57, 17.57], [4.47, 6.31, 29.19], [4.06, 7.94, 26.85], [2.85, 6.78, 24.52], [4.51, 6.29, 22.18], [4.27, 7.86, 19.87], [1.64, 5.61, 29.19], [1.23, 7.24, 26.85], [0.02, 6.08, 24.52], [1.64, 5.69, 22.17], [1.0, 7.35, 19.81], [3.66, 3.51, 29.19], [3.25, 5.14, 26.85], [2.04, 3.98, 24.52], [3.53, 3.55, 22.25], [3.4, 5.22, 19.82], [-1.19, 4.91, 29.19], [-1.6, 6.54, 26.85], [-2.81, 5.38, 24.52], [-1.15, 4.87, 22.18], [-1.58, 6.3, 19.8], [0.83, 2.81, 29.19], [0.43, 4.44, 26.85], [-0.79, 3.28, 24.52], [0.79, 2.8, 22.07], [0.62, 4.6, 19.79], [2.85, 0.71, 29.19], [2.45, 2.34, 26.85], [1.23, 1.18, 24.52], [2.84, 0.77, 22.18], [2.48, 2.48, 19.52], [6.49, 4.21, 29.19], [6.08, 5.84, 26.85], [4.87, 4.68, 24.52], [6.57, 4.3, 22.25], [6.17, 5.73, 19.51], [8.51, 2.11, 29.19], [8.1, 3.74, 26.85], [6.89, 2.58, 24.52], [8.45, 2.09, 22.18], [8.1, 3.57, 19.82], [0.02, 0.01, 29.19], [-0.38, 1.64, 26.85], [8.91, 0.48, 24.52], [0.01, 0.01, 22.26], [-0.58, 1.49, 19.88], [-3.21, 7.01, 29.19], [-3.62, 8.64, 26.85], [5.68, 7.48, 24.52], [-3.22, 7.05, 22.07], [-3.67, 8.88, 19.87], [5.68, 1.41, 29.19], [5.28, 3.04, 26.85], [4.06, 1.88, 24.52], [5.7, 1.29, 22.25], [5.27, 3.05, 20.29], [2.44, 8.41, 29.19], [7.3, 0.94, 26.85], [0.83, 8.88, 24.52], [2.47, 8.4, 22.07], [7.14, 0.92, 19.51], [-0.38, 7.71, 29.19], [4.47, 0.24, 26.85], [-2.0, 8.18, 24.52], [-0.46, 7.68, 22.18], [4.3, 0.33, 19.82]], "largest_force_eV_per_A": 0.019}, "notes_on_the_results": {"known_limit": "Where our DFT code holds a lanthanide's 4f shell in the core, it uses pslibrary's PAW files with an added f projector. That projector was set by agreement with VASP, so a repeat in VASP isn't wholly independent. "}, "run_times": ["structure search with the learned potential PET-MAD and D3 (137 atoms): 268 s on 16 vCPUs (AMD EPYC).", "r²SCAN+rVV10 relaxation of a slab in our DFT code, 6 runs (72 to 137 atoms): 234 to 2,809 s each on 16 vCPUs (AMD EPYC, Intel Xeon).", "r²SCAN+rVV10 single point of a slab in our DFT code, 3 runs (137 atoms): 673 to 1,211 s each on 60 vCPUs (AMD EPYC, Intel Xeon).", "r²SCAN+rVV10 single point of a slab in our DFT code, 3 runs (72 atoms): 308 to 729 s each on 16 vCPUs (AMD EPYC).", "r²SCAN+rVV10 relaxation of a slab in our DFT code (65 atoms): 32 s on 16 vCPUs (Intel Xeon).", "r²SCAN+rVV10 single point of a slab in our DFT code (65 atoms): 149 s on 16 vCPUs (Intel Xeon)."]}